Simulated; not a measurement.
{"material": "amorphous Sn₄₁Zn₃₉Ga₂₀ oxide", "family": "amorphous oxide semiconductors", "design": {"base": "Sn", "second": "Zn", "second_percent": 39, "third": "Ga", "third_percent": 20, "fourth": null, "fourth_percent": 0}, "nominal_atomic_percent": {"Ga": 7.97, "O": 60.16, "Sn": 16.33, "Zn": 15.54}, "method": "One cell of this glass, which learned potentials quenched from the melt and DFT then relaxed. One cell's values scatter about the glass's. Springs kept the hot anions from pairing. So fast a quench leaves more disorder than a real glass has, and the composition may really crystallise or unmix. VASP then calculated the cells in r²SCAN+rVV10 at one k-point, without spin. A cell counts as relaxed if no force is over 0.15 eV/Å. A learned potential proposes how the ions follow a strain or a field, and directions in which it slides are pinned. That can leave one cell's modulus a fifth too high. The moduli are Voigt's averages, an upper bound. Neighbours are counted within 1.32 times the cation's usual distance to its three nearest anions, and their means are over the cations. The mean bond length averages each kind of bond's median. The formation energy is from the elements' crystals and molecules, whose runs had their own cutoff and k-meshes, with no correction. The electrons' responses are plain r²SCAN's. ε∞ is from our DFT code, by perturbation theory on a 3×3×3 mesh, with the cells as VASP had relaxed them. The ions' part of κ is VASP's, with Born charges from a finite field at one k-point. The spectrum is VASP's, of independent electrons on a 3×3×3 mesh, with the empty bands raised by HSE06's shift. Tauc's line is fitted where α is 30,000 to 200,000 per cm, and no gap is given where it ends well below the cells' lowest transitions. The index is at 633 nm, from our DFT code's ε∞, with that spectrum's dispersion.", "check_against_measurements": {"summary": "Against measurements on dense films and bulk glasses of oxides and oxynitrides, this method's mean error, and its root-mean-square error in a change, were: density 1% low and 5% (45 cases); Young's modulus 18% low and 21% (29 cases); index 1% high and 3% (34 cases); dielectric constant κ 3% low and 37% (76 cases); Tauc gap 13% low and 23% (31 cases, and 1 with no value). Over amorphous materials of all sorts, they were 1% high and 2% for 50 bond lengths, and 1% high and 13% for 53 coordination numbers. No formation energy or thermal conductivity was compared. Those cases had ε∞ from VASP's finite field at one k-point, so the index and κ with our DFT code's ε∞ haven't been compared with measurements.", "properties": {"density": {"bar": "met", "least_change_taken_as_resolved": "12%"}, "Young's modulus": {"bar": "missed, with an error in a change of 21% (23% among films), against a bar of 11% and 64% for predicting no change", "least_change_taken_as_resolved": "26%"}, "refractive index": {"bar": "missed, with an error in a change of 4.1% among films, against a bar of 3.5% and 19% for predicting no change", "least_change_taken_as_resolved": "7%"}, "dielectric constant κ": {"bar": "missed, with an error in a change of 37% (45% among films), against a bar of 15% and 90% for predicting no change", "least_change_taken_as_resolved": "57%"}, "mean bond length": {"bar": "missed, with an error in a change of 2.7% among films, against a bar of 2% and 22% for predicting no change", "least_change_taken_as_resolved": "4%"}, "mean coordination number": {"bar": "missed, with an error in a change of 13% (15% among films), against a bar of 10% and 69% for predicting no change", "least_change_taken_as_resolved": "17%"}}}, "atoms_in_the_cell": {"Ga": 8, "O": 60, "Sn": 16, "Zn": 16}, "density_g_per_cm3": 5.932, "youngs_modulus_gpa": 109.479, "mean_coordination": 4.85, "mean_bond_length_angstrom": 1.998, "formation_energy_ev_per_atom": -1.745, "static_dielectric_constant": 14.185, "refractive_index": 2.072, "bulk_modulus_gpa": 97.665, "shear_modulus_gpa": 41.685, "electronic_dielectric_constant": 4.086, "hse06_gap_between_levels_at_gamma_ev": 2.41, "failures": [], "structure_from_the_learned_potential": {"cubic_cell_side_angstrom": 10.787, "positions_angstrom": {"Ga": [[6.983, 9.577, 8.667], [0.788, 6.204, 0.968], [1.635, 3.172, 0.57], [2.948, 7.634, 8.487], [5.841, 3.714, 2.895], [4.6, 9.945, 10.277], [1.578, 1.235, 3.363], [10.6, 8.781, 6.215]], "O": [[10.517, 1.663, 7.025], [9.708, 8.011, 7.572], [2.24, 2.316, 2.091], [1.629, 5.365, 4.192], [1.35, 9.761, 6.17], [10.493, 5.295, 5.884], [7.582, 6.177, 8.224], [7.518, 2.308, 2.477], [3.518, 7.441, 4.483], [3.946, 9.874, 5.387], [5.61, 5.352, 9.741], [7.172, 5.028, 2.91], [1.893, 7.344, 2.048], [0.672, 1.69, 10.63], [2.413, 1.198, 8.137], [4.673, 6.051, 1.53], [6.179, 0.565, 5.882], [6.381, 2.519, 9.47], [3.559, 4.768, 6.746], [2.876, 6.202, 9.681], [2.96, 9.216, 9.369], [0.21, 6.925, 10.099], [9.944, 4.269, 2.988], [5.83, 8.452, 9.825], [6.317, 0.041, 0.797], [5.285, 3.099, 1.219], [1.158, 4.138, 7.644], [8.015, 4.02, 0.159], [2.329, 4.904, 1.375], [2.405, 1.529, 4.967], [8.858, 1.402, 10.485], [10.043, 6.542, 1.999], [0.33, 4.438, 0.002], [4.389, 2.267, 6.781], [0.507, 7.81, 4.701], [1.57, 7.075, 7.386], [6.882, 8.683, 6.902], [5.728, 2.83, 4.537], [0.732, 9.672, 0.2], [0.108, 10.303, 8.585], [8.676, 6.917, 4.685], [9.099, 3.681, 8.492], [10.497, 1.293, 3.38], [9.398, 9.854, 5.307], [3.373, 0.45, 0.114], [6.503, 3.688, 7.195], [5.467, 10.72, 8.754], [6.061, 6.322, 5.384], [4.426, 7.484, 7.407], [6.155, 8.702, 3.988], [8.409, 9.175, 9.87], [9.154, 10.169, 1.887], [4.528, 0.697, 3.103], [7.833, 0.374, 7.849], [8.622, 3.04, 5.459], [1.67, 10.138, 3.053], [4.287, 8.987, 1.215], [4.421, 4.739, 3.815], [3.026, 3.36, 10.035], [7.254, 7.593, 1.686]], "Sn": [[7.241, 4.372, 9.007], [10.409, 6.069, 3.953], [1.789, 0.162, 9.657], [4.448, 1.153, 5.025], [4.001, 4.91, 0.005], [5.166, 8.262, 5.737], [1.794, 5.516, 6.204], [7.057, 1.943, 0.519], [2.248, 8.997, 4.582], [10.267, 8.626, 9.463], [7.019, 6.905, 3.565], [3.161, 6.018, 2.951], [9.067, 2.652, 3.629], [5.234, 4.374, 5.753], [10.047, 3.53, 6.778], [6.089, 1.572, 7.682]], "Zn": [[5.423, 9.919, 2.52], [7.773, 9.336, 0.938], [2.299, 9.123, 1.322], [9.518, 0.916, 8.541], [8.663, 5.172, 1.556], [8.219, 7.032, 6.654], [10.254, 0.43, 0.805], [5.56, 7.521, 0.729], [9.775, 3.151, 10.275], [9.829, 10.11, 3.551], [1.083, 5.434, 9.126], [5.851, 6.934, 8.572], [1.407, 0.857, 6.563], [7.755, 10.343, 5.974], [2.949, 3.034, 8.028], [3.976, 1.626, 1.488]]}}, "structure_relaxed_by_dft": {"cubic_cell_side_angstrom": 10.77, "positions_angstrom": {"Ga": [[6.973, 9.552, 8.646], [0.796, 6.204, 0.968], [1.627, 3.177, 0.571], [2.94, 7.623, 8.489], [5.847, 3.697, 2.888], [4.599, 9.94, 10.27], [1.564, 1.261, 3.373], [10.592, 8.76, 6.225]], "O": [[10.483, 1.661, 6.956], [9.687, 7.975, 7.573], [2.239, 2.332, 2.097], [1.632, 5.34, 4.19], [1.368, 9.739, 6.168], [10.471, 5.3, 5.874], [7.584, 6.162, 8.206], [7.489, 2.302, 2.468], [3.512, 7.41, 4.495], [3.941, 9.855, 5.357], [5.596, 5.331, 9.703], [7.176, 5.012, 2.91], [1.895, 7.345, 2.077], [0.656, 1.692, 10.622], [2.373, 1.225, 8.137], [4.676, 6.046, 1.541], [6.171, 0.541, 5.862], [6.368, 2.512, 9.448], [3.553, 4.756, 6.735], [2.864, 6.187, 9.683], [2.949, 9.217, 9.356], [0.223, 6.929, 10.085], [9.943, 4.256, 2.974], [5.805, 8.427, 9.801], [6.292, 0.032, 0.795], [5.265, 3.108, 1.204], [1.148, 4.136, 7.627], [8.001, 4.02, 0.154], [2.327, 4.907, 1.381], [2.412, 1.546, 4.969], [8.83, 1.392, 10.464], [10.026, 6.548, 1.997], [0.318, 4.444, 0.006], [4.38, 2.25, 6.784], [0.513, 7.788, 4.696], [1.558, 7.083, 7.368], [6.874, 8.659, 6.885], [5.729, 2.811, 4.537], [0.715, 9.661, 0.201], [0.108, 10.285, 8.549], [8.667, 6.897, 4.666], [9.091, 3.659, 8.48], [10.473, 1.315, 3.404], [9.401, 9.816, 5.275], [3.359, 0.466, 0.111], [6.503, 3.682, 7.178], [5.454, 10.707, 8.736], [6.053, 6.31, 5.374], [4.408, 7.47, 7.388], [6.141, 8.681, 3.974], [8.39, 9.148, 9.866], [9.142, 10.157, 1.924], [4.502, 0.691, 3.1], [7.827, 0.369, 7.82], [8.581, 3.102, 5.445], [1.586, 10.124, 3.072], [4.265, 8.978, 1.224], [4.416, 4.717, 3.812], [3.022, 3.356, 10.025], [7.262, 7.567, 1.68]], "Sn": [[7.236, 4.363, 8.989], [10.399, 6.054, 3.94], [1.775, 0.169, 9.647], [4.446, 1.152, 5.022], [4.008, 4.898, 0.015], [5.162, 8.253, 5.728], [1.794, 5.52, 6.197], [7.031, 1.936, 0.51], [2.245, 8.969, 4.571], [10.246, 8.616, 9.443], [7.011, 6.888, 3.559], [3.161, 6.002, 2.956], [9.035, 2.66, 3.627], [5.233, 4.371, 5.744], [10.026, 3.536, 6.759], [6.088, 1.561, 7.664]], "Zn": [[5.412, 9.9, 2.532], [7.78, 9.32, 0.96], [2.281, 9.112, 1.316], [9.508, 0.928, 8.505], [8.652, 5.181, 1.539], [8.217, 6.999, 6.622], [10.216, 0.429, 0.806], [5.56, 7.516, 0.732], [9.763, 3.138, 10.268], [9.989, 10.052, 3.533], [1.058, 5.423, 9.11], [5.842, 6.912, 8.54], [1.406, 0.856, 6.547], [7.767, 10.322, 5.937], [2.95, 3.048, 8.024], [3.965, 1.624, 1.49]]}}, "run_times": ["r²SCAN response to a field in our DFT code, 4 runs (98 to 103 atoms): 26 to 29 s each on one H100."]}